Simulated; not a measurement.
{"series": "The cleavage of B20 RhSi", "what_changes": "the plane", "about": "These values are gathered from the members' own records, and the series may have further members that aren't given here. A pair of members is compared in the methods that have both. The methods disagree on it if two put it in opposite orders, each by more than any stated margin, and it's otherwise too close to tell if one is within that margin. Signs are counted likewise. A percentage is null where the mean size is within the margin. Agreement between methods doesn't show that they're right.", "quantities": [{"quantity": "the lowest relaxed work of separation, in J/m²", "methods_and_checks": ["The work of separation is the energy to part the crystal at a cut, per unit area, and so is the sum of the two new faces' energies. The rigid one moves the two sides apart with no atom relaxed, and the traction is its slope with the opening. r²SCAN relaxed a member in VASP 6.6.1 (a patched build), and any other functional is a single point on its structures, strained to its own lattice but for HSE06 and r²SCAN+rVV10. The main method missed its check against published measurements, most of them taken from abstracts or at second hand: Griffith's toughness was off by 64% (1.3 MPa√m) at the median of 12 measured planes of metallic crystals, and too low in 9, as plastic flow adds to the real one, and the order was right in 60% of the pairs whose measurements differ by over 30%. The plane of lowest toughness was one that is seen to cleave most readily in 36 of 47 crystals."], "members": [{"member": "(1 0 0)", "r2SCAN": 3.03, "PBEsol": 3.42, "RPBE": 2.43, "r2SCAN+rVV10": 3.69}, {"member": "(1 1 0)", "note": "No wider cell was searched.", "r2SCAN": 3.27, "PBEsol": 3.69, "RPBE": 2.66, "r2SCAN+rVV10": 3.92}], "agreement": {"margin": 0.03, "all methods": {"on_each_member's_sign": {"agree": 2, "disagree": 0}, "on_each_pair's_order": {"agree": 1, "disagree": 0}}, "PBEsol against r2SCAN": {"on_each_member's_sign": {"agree": 2, "disagree": 0}, "on_each_pair's_order": {"agree": 1, "disagree": 0}, "mean_difference": 0.405, "mean_absolute_difference_as_percent_of_the_mean_size": 12.9, "mean_absolute_difference_in_changes_between_members_as_percent_of_their_mean_size": 12.5}, "RPBE against r2SCAN": {"on_each_member's_sign": {"agree": 2, "disagree": 0}, "on_each_pair's_order": {"agree": 1, "disagree": 0}, "mean_difference": -0.605, "mean_absolute_difference_as_percent_of_the_mean_size": 19.2, "mean_absolute_difference_in_changes_between_members_as_percent_of_their_mean_size": 4.2}, "r2SCAN+rVV10 against r2SCAN": {"on_each_member's_sign": {"agree": 2, "disagree": 0}, "on_each_pair's_order": {"agree": 1, "disagree": 0}, "mean_difference": 0.655, "mean_absolute_difference_as_percent_of_the_mean_size": 20.8, "mean_absolute_difference_in_changes_between_members_as_percent_of_their_mean_size": 4.2}}}, {"quantity": "the rigid work of separation, in J/m²", "methods_and_checks": ["The work of separation is the energy to part the crystal at a cut, per unit area, and so is the sum of the two new faces' energies. The rigid one moves the two sides apart with no atom relaxed, and the traction is its slope with the opening. r²SCAN relaxed a member in VASP 6.6.1 (a patched build), and any other functional is a single point on its structures, strained to its own lattice but for HSE06 and r²SCAN+rVV10. The main method missed its check against published measurements, most of them taken from abstracts or at second hand: Griffith's toughness was off by 64% (1.3 MPa√m) at the median of 12 measured planes of metallic crystals, and too low in 9, as plastic flow adds to the real one, and the order was right in 60% of the pairs whose measurements differ by over 30%. The plane of lowest toughness was one that is seen to cleave most readily in 36 of 47 crystals."], "members": [{"member": "(1 0 0)", "r2SCAN": 3.34, "PBEsol": 3.71, "RPBE": 2.71, "r2SCAN+rVV10": 4.0}, {"member": "(1 1 0)", "note": "No wider cell was searched.", "r2SCAN": 3.65, "PBEsol": 4.05, "RPBE": 3.0, "r2SCAN+rVV10": 4.3}], "agreement": {"margin": 0.03, "all methods": {"on_each_member's_sign": {"agree": 2, "disagree": 0}, "on_each_pair's_order": {"agree": 1, "disagree": 0}}, "PBEsol against r2SCAN": {"on_each_member's_sign": {"agree": 2, "disagree": 0}, "on_each_pair's_order": {"agree": 1, "disagree": 0}, "mean_difference": 0.385, "mean_absolute_difference_as_percent_of_the_mean_size": 11.0, "mean_absolute_difference_in_changes_between_members_as_percent_of_their_mean_size": 9.7}, "RPBE against r2SCAN": {"on_each_member's_sign": {"agree": 2, "disagree": 0}, "on_each_pair's_order": {"agree": 1, "disagree": 0}, "mean_difference": -0.64, "mean_absolute_difference_as_percent_of_the_mean_size": 18.3, "mean_absolute_difference_in_changes_between_members_as_percent_of_their_mean_size": 6.5}, "r2SCAN+rVV10 against r2SCAN": {"on_each_member's_sign": {"agree": 2, "disagree": 0}, "on_each_pair's_order": {"agree": 1, "disagree": 0}, "mean_difference": 0.655, "mean_absolute_difference_as_percent_of_the_mean_size": 18.7, "mean_absolute_difference_in_changes_between_members_as_percent_of_their_mean_size": 3.2}}}, {"quantity": "the peak of the rigid traction, in GPa", "methods_and_checks": ["The work of separation is the energy to part the crystal at a cut, per unit area, and so is the sum of the two new faces' energies. The rigid one moves the two sides apart with no atom relaxed, and the traction is its slope with the opening. r²SCAN relaxed a member in VASP 6.6.1 (a patched build), and any other functional is a single point on its structures, strained to its own lattice but for HSE06 and r²SCAN+rVV10. The main method missed its check against published measurements, most of them taken from abstracts or at second hand: Griffith's toughness was off by 64% (1.3 MPa√m) at the median of 12 measured planes of metallic crystals, and too low in 9, as plastic flow adds to the real one, and the order was right in 60% of the pairs whose measurements differ by over 30%. The plane of lowest toughness was one that is seen to cleave most readily in 36 of 47 crystals."], "members": [{"member": "(1 0 0)", "r2SCAN": 25.1, "PBEsol": 26.8, "RPBE": 22.1, "r2SCAN+rVV10": 26.6}, {"member": "(1 1 0)", "note": "No wider cell was searched.", "r2SCAN": 30.0, "PBEsol": 31.3, "RPBE": 26.4, "r2SCAN+rVV10": 31.5}], "agreement": {"margin": 0.3, "all methods": {"on_each_member's_sign": {"agree": 2, "disagree": 0}, "on_each_pair's_order": {"agree": 1, "disagree": 0}}, "PBEsol against r2SCAN": {"on_each_member's_sign": {"agree": 2, "disagree": 0}, "on_each_pair's_order": {"agree": 1, "disagree": 0}, "mean_difference": 1.5, "mean_absolute_difference_as_percent_of_the_mean_size": 5.4, "mean_absolute_difference_in_changes_between_members_as_percent_of_their_mean_size": 8.2}, "RPBE against r2SCAN": {"on_each_member's_sign": {"agree": 2, "disagree": 0}, "on_each_pair's_order": {"agree": 1, "disagree": 0}, "mean_difference": -3.3, "mean_absolute_difference_as_percent_of_the_mean_size": 12.0, "mean_absolute_difference_in_changes_between_members_as_percent_of_their_mean_size": 12.2}, "r2SCAN+rVV10 against r2SCAN": {"on_each_member's_sign": {"agree": 2, "disagree": 0}, "on_each_pair's_order": {"agree": 1, "disagree": 0}, "mean_difference": 1.5, "mean_absolute_difference_as_percent_of_the_mean_size": 5.4, "mean_absolute_difference_in_changes_between_members_as_percent_of_their_mean_size": 0.0}}}, {"quantity": "Griffith's toughness at its least, in MPa√m", "methods_and_checks": ["The work of separation is the energy to part the crystal at a cut, per unit area, and so is the sum of the two new faces' energies. The rigid one moves the two sides apart with no atom relaxed, and the traction is its slope with the opening. r²SCAN relaxed a member in VASP 6.6.1 (a patched build), and any other functional is a single point on its structures, strained to its own lattice but for HSE06 and r²SCAN+rVV10. The main method missed its check against published measurements, most of them taken from abstracts or at second hand: Griffith's toughness was off by 64% (1.3 MPa√m) at the median of 12 measured planes of metallic crystals, and too low in 9, as plastic flow adds to the real one, and the order was right in 60% of the pairs whose measurements differ by over 30%. The plane of lowest toughness was one that is seen to cleave most readily in 36 of 47 crystals."], "members": [{"member": "(1 0 0)", "r2SCAN": 0.92}, {"member": "(1 1 0)", "note": "No wider cell was searched.", "r2SCAN": 0.96}]}]}